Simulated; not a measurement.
{"material": "amorphous Hf₀.₈Pr₀.₂O₁.₆₃N₀.₁₈ on AlGaAs₂", "family": "amorphous insulators on silicon, germanium and other cubic channels", "design": {"channel": "AlGaAs2", "host": "Hf", "guest": "Pr", "share": 0.2, "nitrogen": 0.1}, "what": "band alignment of amorphous Hf₀.₈Pr₀.₂O₁.₆₃N₀.₁₈ and AlGaAs₂(001), as the mean of 10 stacks", "method": "A stack is periodic, with two abrupt interfaces on AlGaAs₂(001), and has no native oxide, interlayer, hydrogen or fixed charge. Both of the channel's faces end in Al and Ga. The insulator has just enough extra anions to take the electrons of the faces' cut bonds. The channel is an unstrained, ordered cell of eight atoms, and not a random alloy. The insulator was melted and quenched between the faces by the learned potential PET-MAD, with every mass set to 25 u, under restraints that keep the channel whole, its back bonds free of anions, the anions apart and the film unpolarised. Then r²SCAN relaxed it for up to about eight steps at one k-point, with the channel's inner planes held, and lined up the two sides by the potentials at their atoms. The insulator's edges are medians over 6 cells of the glass alone, which PET-MAD quenched and r²SCAN relaxed. They are from PBE0 with 1/ε∞ of exact exchange, in one snapshot of PET-MAD's zero-point and 300 K vibrations. The channel's edges are HSE06's at r²SCAN's lattice, with the valence edge raised as spin–orbit coupling raises r²SCAN's. The code is our DFT code, but for the channel's lattice and spin–orbit shift and the glass's ε∞, which are VASP's. The optical permittivity is from r²SCAN in VASP.", "check_against_measurements": {"summary": "This method failed its check, against internal photoemission from one group on 12 channels and photoemission from seven groups on silicon. Between channels, a change in the insulator's conduction edge over the channel's valence edge was 0.68 eV off (root mean square), where 0.5 was allowed and predicting no change gives 0.70. A change of insulator was 0.69 eV off for electrons, against 0.64, and 0.87 for holes, against 0.92. Without silica, both were about twice as far off as predicting no change. Against internal photoemission, the conduction edges of insulators other than silica lay 0.5 eV too low on silicon, on average, and 0.5 eV too high on germanium. Barriers for holes were 0.7 eV too high on average, and Al₂O₃'s and HfO₂'s on silicon 0.9 to 2.3 eV too high. Nine of the alloy channels weren't compared, SiGe among them. The channel's gap, which the barrier for electrons subtracts, is unchecked, as are the density, the permittivity and the bonds.", "properties": {}}, "known_limit": "Where our DFT code holds a lanthanide's 4f shell in the core, it uses pslibrary's PAW files with an added f projector. That projector was set by agreement with VASP, so a repeat in VASP isn't wholly independent.", "caveats": ["The potential feels no long-range field, and it sets where the ions near the interface end up, and so the interface's dipole. Melting eight pairs again in r²SCAN moved their mean barriers by up to 0.7 eV, and the standard errors leave that out.", "A stack has a gap if r²SCAN gives it over 0.3 eV at its one k-point. The others are averaged in, and the mean is unsound if they are the majority.", "The learned potential treated Pr as La. DFT has Pr with its 4f shell in the core, so the edges leave out any 4f levels.", "By our own rule, a cell is partly crystallised if its cations' strongest Bragg peak is over half a perfect crystal's. Glassy ones have 0.15 to 0.4 of it, and some lie between.", "The hybrid's gaps of these glasses can miss those of real films by about 2 eV either way. Silica's is 9.9 eV against a measured 8.9 (Afanas'ev and Stesmans, 2000)."], "percent_of_stacks_with_a_gap": 100.0, "channel_gap_ev": 1.736, "values": {"electron_barrier_ev": 1.237, "hole_barrier_ev": 2.22, "insulator_gap_ev": 5.193, "density_g_cm3": 8.453, "optical_permittivity": 4.344}, "standard_errors_of_sampling": {"electron_barrier_ev": 0.137, "hole_barrier_ev": 0.107, "insulator_gap_ev": 0.091, "density_g_cm3": 0.062, "optical_permittivity": 0.029}, "standard_deviation_between_stacks_ev": 0.18, "with_the_glass_edges_from": {"r2scan": {"electron_barrier_ev": 0.683, "hole_barrier_ev": 1.358}, "hse06": {"electron_barrier_ev": 1.025, "hole_barrier_ev": 1.895}, "dielectric_dependent_pbe0_at_rest": {"electron_barrier_ev": 1.323, "hole_barrier_ev": 2.166}}, "partly_crystallised_but_counted_with_the_rest": {"stacks": "0 of 10", "cells_of_the_glass": "0 of 6"}, "definitions": "The barrier for holes is the channel's valence edge less the insulator's, and that for electrons is the insulator's conduction edge less the channel's. By our own rule, the glass's valence edge passes over one filled level for every 20 anions, which in oxides usually puts it 0.2 to 0.7 eV under the highest, and with nitrogen can put it further. Its conduction edge passes over up to as many empty levels that are spread over fewer than ten atoms.", "run_times": ["r²SCAN and HSE06 on the channel's crystal in our DFT code (8 atoms): 41 s on 16 vCPUs (AMD EPYC).", "melt, quench and vibrations of the glass with PET-MAD, 6 runs (98 atoms): 1,016 to 1,277 s each on 4 vCPUs (Intel Xeon).", "r²SCAN relaxation of the glass in our DFT code, 6 runs (98 atoms): 283 to 910 s each on 16 vCPUs (AMD EPYC, Intel Xeon).", "levels of the glass in our DFT code, once with HSE06 and twice with dielectric-dependent PBE0, 6 runs (98 atoms): 601 to 1,090 s each on 16 vCPUs (Intel Xeon).", "melt and quench of the insulator on the channel with PET-MAD, 10 runs (226 atoms): 621 to 1,468 s each on 16 vCPUs (AMD EPYC, Intel Xeon).", "r²SCAN relaxation of the stack in our DFT code, 10 runs (226 atoms): 269 to 1,190 s each on 16 vCPUs (AMD EPYC, Intel Xeon)."]}